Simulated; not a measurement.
{"formula": "TlPuCl5", "space_group": "C2/c", "property": "electric field gradients and quadrupole couplings", "method": {"name": "r²SCAN+U (U = 1 eV on Pu)", "program": "dft", "known_error": "In our tests on 74 crystals, none a known magnet or with a U, 83 quadrupole couplings lay typically 10% from the measured ones, but small ones can be far off, and in four salts with nearly degenerate d orbitals Fe's Mössbauer splittings were mostly 1.6 to 3 times too large."}, "notes": ["The gradients are for atoms at rest. Vzz is the tensor's principal value of largest size. A coupling is the size of eQVzz/h, for the isotope's tabulated quadrupole moment Q (Stone, IAEA, INDC(NDS)-0833, 2021). A site's number counts its element's sites in the structure's order.", "Spin–orbit coupling is left out, which can move the gradients at and beside Tl and Pu. In our tests it moved some heavy elements' by next to nothing, and Bi's in Bi₂Se₃ by over half.", "We haven't compared a gradient at Tl with measurement, so the known error doesn't cover it.", "The gradients are those of the magnetic state, whose order, uneven filling of the orbitals or slight distortion can give a site a gradient or an asymmetry that the structure's symmetry forbids. Where it makes a site's atoms differ, the largest is given. An NQR line leaves out the hyperfine field of that order, which would split it.", "The remaining notes are on the crystal's structure and ground state.", "r²SCAN+U can choose the wrong magnetic order, or give one to a crystal that really has none."], "caution": "The crystal's structure or ground state is in some doubt; see the notes after the results.", "values": {"sites": {"Tl": {"Vzz_1e21_V_per_m2": -3.75, "asymmetry": 0.44}, "Pu": {"Vzz_1e21_V_per_m2": null}, "Cl1": {"Vzz_1e21_V_per_m2": 8.55, "asymmetry": 0.4, "Vzz_axis": "along c", "isotope": "35Cl", "quadrupole_coupling_size_MHz": 16.9, "highest_NQR_line_MHz": 8.67}, "Cl2": {"Vzz_1e21_V_per_m2": 6.05, "asymmetry": 0.57, "Vzz_axis": "at 16° to its shortest bond (to Pu)", "isotope": "35Cl", "quadrupole_coupling_size_MHz": 12.0, "highest_NQR_line_MHz": 6.3}, "Cl3": {"Vzz_1e21_V_per_m2": 6.93, "asymmetry": 0.17, "Vzz_axis": "towards a neighbouring Pu", "isotope": "35Cl", "quadrupole_coupling_size_MHz": 13.7, "highest_NQR_line_MHz": 6.88}}}, "structure": {"cell": {"a": 11.787, "b": 8.138, "c": 10.67, "beta": 112.18}, "sites": [["Tl", "4e", 0, 0.4801, 0.25], ["Pu", "4a", 0, 0, 0], ["Cl", "4e", 0, 0.069, 0.25], ["Cl", "8f", 0.0909, 0.291, 1.0143], ["Cl", "8f", 0.2145, 0.1156, 0.6204]], "relaxed_in": "r²SCAN+U (U = 1 eV on Pu)", "starting_structure": "a calculated one from the Alexandria database"}, "ground_state": {"method": "r²SCAN+U", "program": "dft", "energy_above_hull_meV_per_atom": 54, "magnetic_order": "antiferromagnetic"}, "notes_on_the_results": {"notes": ["In 10²¹ V/m², Vzz comes out as +38.5 (asymmetry 0.67) at Pu. That isn't given as a value, since the f shell may be partly filled, and this calculation can't be relied on for which of its orbitals are filled.", "By Löwdin's projections, Cl1's p orbital along the axis of Vzz holds 1.69 electrons, and the two across it 1.83 each on average; Cl2's p orbital along the axis of Vzz holds 1.70 electrons, and the two across it 1.82 each on average; Cl3's p orbital along the axis of Vzz holds 1.69 electrons, and the two across it 1.82 each on average. These counts move charge from anions to cations, so they compare only between sites with like neighbours, and to about 0.03 electron. In our tests an imbalance of under 0.2 electron followed the gradient poorly.", "The remaining notes are on the crystal's structure and ground state.", "The ground state's moments on plutonium are the spins alone, without the orbital moments that spin–orbit coupling brings. The real moments on plutonium, and their order, may be quite different, or they may vanish.", "The electrons with a U may settle in several states, and this is the lowest that a search found in this cell."]}, "run_times": {"this_property": ["r²SCAN+U single point with electric field gradients (14 atoms, 96 k-points, spin-polarised): 28 s on 16 vCPUs (AMD EPYC).", "r²SCAN+U single point (14 atoms, 96 k-points, spin-polarised): 98 s on 16 vCPUs (Intel Xeon).", "Together these used 34 vCPU-minutes."]}}